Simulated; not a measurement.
{"formula": "LaAgAl", "space_group": "P-62m", "property": "Bader charges", "method": {"name": "r²SCAN, with Bader's analysis of the density", "program": "our DFT code", "known_error": "In our tests on over 100 crystals, our DFT code's and VASP's mean charges of an element differed by 0.01 e in the median, and by about 0.3 e at most, in perchlorates, where our DFT code's match a calculation with all the electrons."}, "notes": ["Sites are numbered by element in the order of the structure's list, and are given only where an element's atoms differ by 0.05 e or more.", "A Bader charge is not an oxidation state: in a salt it's usually smaller, and in an alloy it also counts how the atoms share the space.", "Our own script averages the atoms' charges, and gives any maximum of the density on a bond between two like atoms of a non-metal or metalloid to those atoms.", "Electrons between the atoms, as in an electride, count as an atom's unless the density has a maximum there."], "caution": "The crystal's structure or ground state is in some doubt; see the notes after the results.", "structure": {"cell": {"a": 7.507, "c": 4.389}, "sites": [["La", "3f", 0.4212, 0, 0], ["Ag", "1a", 0, 0, 0], ["Ag", "2d", "1/3", "2/3", 0.5], ["Al", "3g", 0.7752, 0, 0.5]], "relaxed_in": "r²SCAN", "starting_structure": "a calculated one from the Alexandria database"}, "values": {"mean_charges_e": {"La": 1.34, "Ag": -1.41, "Al": 0.07}, "charges_of_unlike_sites_e": {"Ag1": -1.73, "Ag2": -1.25}, "mean_basin_volumes_Å3": {"La": 23.7, "Ag": 27.3, "Al": 20.4}}, "ground_state": {"method": "r²SCAN", "program": "our DFT code", "energy_above_hull_meV_per_atom": 44, "magnetic_order": "none"}, "notes_on_the_results": {"notes": ["The remaining notes are on the crystal's structure and ground state.", "The crystal lies 44 meV per atom above another structure of this formula, one built by analogy with a form of LaAuAl, in space group Imm2."]}, "run_times": {"this_property": ["Our DFT code, r²SCAN single point with Bader charges (9 atoms, 539 k-points): 50 s on 4 vCPUs (Intel Xeon)."]}}